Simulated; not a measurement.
{"formula": "Ba8Sr6Ir", "space_group": "R-3", "property": "electric field gradients and quadrupole couplings", "method": {"name": "r²SCAN", "program": "dft", "known_error": "These runs use the DFT code's usual PAW data, as the ground state did."}, "notes": ["The gradients are for atoms at rest. Vzz is the tensor's principal value of largest size. A coupling is the size of eQVzz/h, for the isotope's tabulated quadrupole moment Q (Stone, IAEA, INDC(NDS)-0833, 2021). A site's number counts its element's sites in the structure's order.", "Spin–orbit coupling is left out, which can move the gradients at and beside Ir. In our tests it moved some heavy elements' by next to nothing, and Bi's in Bi₂Se₃ by over half.", "The gradients are those of the magnetic state, whose order, uneven filling of the orbitals or slight distortion can give a site a gradient or an asymmetry that the structure's symmetry forbids. Where it makes a site's atoms differ, the largest is given. An NQR line leaves out the hyperfine field of that order, which would split it.", "The remaining notes are on the crystal's structure and ground state.", "r²SCAN can give a metal moments that are too large, or that the real one lacks, and can choose the wrong order."], "caution": "Some of these results are doubtful; see the notes after them.", "structure": {"cell": {"a": 11.827, "c": 21.984}, "sites": [["Ba", "6c", 0, 0, 0.2554], ["Ba", "18f", 0.046, 0.2296, 0.9205], ["Sr", "18f", 0.0575, 0.2368, 0.4194], ["Ir", "3a", 0, 0, 0]], "relaxed_in": "r²SCAN", "starting_structure": "a calculated one from the Alexandria database"}, "values": {"sites": {"Ba1": {"Vzz_1e21_V_per_m2": 0.72, "asymmetry": 0.0, "isotope": "137Ba", "quadrupole_coupling_size_MHz": 4.11, "highest_NQR_line_MHz": 2.06}, "Ba2": {"Vzz_1e21_V_per_m2": -3.02, "asymmetry": 0.34, "isotope": "137Ba", "quadrupole_coupling_size_MHz": 17.3, "highest_NQR_line_MHz": 8.79}, "Sr": {"Vzz_1e21_V_per_m2": -0.68, "asymmetry": 0.54, "isotope": "87Sr", "quadrupole_coupling_size_MHz": 5.04, "highest_NQR_line_MHz": 0.82}, "Ir": {"Vzz_1e21_V_per_m2": -4.92, "asymmetry": 0.0, "Vzz_axis": "along c", "isotope": "191Ir", "quadrupole_coupling_size_MHz": 97.1, "highest_NQR_line_MHz": 48.5}}}, "ground_state": {"method": "r²SCAN", "program": "dft", "energy_above_hull_meV_per_atom": null, "magnetic_order": "ferromagnetic", "kind_of_order_is_decided_in_this_method": false}, "notes_on_the_results": {"notes": ["The gradient at Ir is less sure than the known error says.", "At Ba1, Ba2 and Sr, a coarser mesh of k-points may change the gradient by up to a quarter, or by 0.04 × 10²¹ V/m² where it is small.", "The remaining notes are on the crystal's structure and ground state.", "We don't give the energy above the hull, which is in doubt."]}, "run_times": {"this_property": ["r²SCAN single point with electric field gradients (15 atoms, 324 k-points, spin-polarised): 6.6 min on 16 vCPUs (Intel Xeon).", "r²SCAN single point with electric field gradients on a coarser k-mesh as a check (15 atoms, 5×5×5 k-mesh, spin-polarised): 1.9 min on 16 vCPUs (Intel Xeon).", "Together these used 2.3 vCPU-hours."]}}